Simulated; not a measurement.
{"material": "amorphous SiO₂/largely crystalline HfO₂ with an oxide layer of 50% Gd and 50% La, at 10.9×10¹⁴ cations/cm²", "family": "thinner and thicker dipole layers between amorphous silica and largely crystalline hafnia", "design": {"dopant": "Gd", "codopant": "La", "share": 50, "cations": 12}, "added_cations_1e14_per_cm2": {"Gd": 5.44, "La": 5.44}, "method": "Learned potentials made this structure. NEP89 quenched the two films, and PET-MAD relaxed them, and then, with every mass set to 25 u, melted the middle of the stack at 5000 K, held it at 3200 K for 4.5 ps, cooled it to 1400 K in 9 ps and then to 100 K, and relaxed it. r²SCAN in VASP at 420 eV (PAW, Γ point, dipole correction) then relaxed it for up to 12 steps, towards 0.12 eV/Å. Atoms tagged 0 stayed where the potentials put them, and those tagged 2 moved as one body. A threshold shift is the vacuum step of a blank, which is the same stack with a layer of HfO₂, less this stack's. The learned potential is poor for open 4f shells, so it melted Y in place of Gd, and only the DFT relaxation tells the two apart. There Gd is trivalent, with its 4f electrons held in the core, so their levels are left out of the gap. Our DFT code has no PAW file of Eu, Gd or Yb with 4f in the core, so VASP calculated these cells. The undoped ones are our DFT code's. The blank's layer has as many cations as this one. What HSE06 adds to the blank is taken from a blank with eight. No cell was tested for whether bonds still join the silica to the hafnia.", "check_against_measurements": "At this dose the method failed its check. With La, Al and Y, mean shifts from the blank were 0.37 V off, where predicting no shift gives 0.29, though the three came out in the measured order. From the stack with no layer, which wasn't the check's zero, they were 0.20 V off. The measured values were interpolated or scaled from other doses, and the other elements and quantities are unchecked at this one. Measured with Gd alone, in other stacks: about −0.35 V from a cap of unknown dose, though +0.11 V without the gate's silicon overlayer (Caraveo-Frescas et al., Applied Physics Letters, 2012). Measured with La alone, in other stacks: −55 mV for each 10¹⁴/cm² (Suarez-Segovia et al., IEEE Electron Device Letters), and −0.35 V from a cap of unknown dose (Sato et al., VLSI Symposium 2008).", "limits": "There is no silicon channel, gate metal or fixed charge, and the layer was put at the interface by hand. The potentials have no explicit long-range electrostatics. PET-MAD's energies favour large dipoles more than r²SCAN's do, so it probably exaggerates differences between layers. The slab's free faces can set its gap. The melt's height is fixed by an assumed volume for each oxide, which the added thickness mostly repeats.", "note": "This is one small glass. Its step scatters from glass to glass by 0.6 to 1.2 V, depending on the layer, so only the mean of many is a prediction. A state's shares are of its weight inside VASP's PAW spheres, and another division would give other shares.", "zero_of_the_shifts": "The blank only adds HfO₂ to HfO₂, which should shift nothing, yet its vacuum step lies 0.41 ± 0.05 V from that of the stack with no layer, for an unknown cause. So the zero of these shifts is unsure by about that much, and those from the blank were mostly more negative than the measured ones.", "threshold_shift_of_all_cells_V": {"mean": -0.717, "standard_error": 0.077, "cells": 127, "mean_from_the_stack_with_no_layer": -0.307}, "r2SCAN": {"vacuum_step_hafnia_less_silica_eV": -1.733, "slab_gap_eV": 3.413, "highest_filled_state_shares": {"O": 0.91, "Si": 0.0, "Hf": 0.0, "Gd": 0.02, "La": 0.06}, "lowest_empty_state_shares": {"O": 0.15, "Si": 0.0, "Hf": 0.85, "Gd": 0.0, "La": 0.0}, "threshold_shift_V": -0.141, "largest_force_left_eV_per_angstrom": 0.478, "dopants": {"Gd": {"effective_coordination_number": 4.81, "oxygen_bond_angstrom": 2.279, "share_of_its_oxygens_on_Si": 0.25, "share_of_its_oxygens_on_Hf": 0.46}, "La": {"effective_coordination_number": 4.96, "oxygen_bond_angstrom": 2.398, "share_of_its_oxygens_on_Si": 0.22, "share_of_its_oxygens_on_Hf": 0.43}}, "Si_O_Si_bridges": 44, "oxygens_on_one_Si": 8, "O_O_bonds": 0}, "structure_from_the_learned_potentials": {"cell_angstrom": [10.5, 10.5, 31.0], "elements": "O O O O Si O O Si O Si O Si O O O O O Si Si O O Si Si Si O Si O O O Si O O O Si Si O O O Si O Si O O Si O Si O O Si O O O O O Si O O O O O O Si O Si Si O O O Si O O Si O O Hf O O O O O Hf O Hf Hf O O O Hf Hf O Hf Hf O O Hf Hf O O O O O O O O O Hf O O Hf Hf O O O O O O O Hf O O O Hf Hf Hf O Hf Hf O O O Hf O O O Hf O O O Hf O Hf O Hf O Gd La O La Gd O O La O O La La Gd Gd O O Gd O O O O O O O La O O Gd O O", "tags": "111010101100111010101010011111110101000001110000000000011001110011110001112212122212112122222111111122121221212212112121112111222212211221112122111111111111111111111111111111", "positions_angstrom": [[2.997, 5.575, 11.75], [7.723, 8.102, 10.018], [9.868, 1.91, 12.182], [5.884, 2.443, 5.705], [0.834, 1.329, 11.785], [0.564, 1.267, 5.62], [7.813, 3.403, 12.169], [8.22, 1.629, 8.505], [8.924, 6.004, 9.438], [6.113, 8.603, 13.92], [4.979, 0.571, 7.471], [3.121, 4.092, 7.888], [4.616, 1.662, 12.372], [0.464, 8.536, 10.145], [1.406, 7.785, 12.638], [8.508, 2.124, 5.466], [9.321, 8.605, 12.134], [9.2, 8.319, 6.082], [1.433, 7.712, 9.136], [8.0, 7.351, 5.476], [5.599, 1.102, 9.979], [5.835, 0.018, 8.724], [7.896, 7.854, 11.666], [1.862, 1.843, 8.983], [3.276, 1.653, 5.836], [4.406, 7.718, 9.291], [8.357, 1.911, 10.058], [3.268, 4.943, 9.22], [0.267, 5.814, 11.659], [1.596, 6.142, 12.549], [9.958, 3.884, 10.329], [0.942, 6.144, 9.208], [7.012, 6.582, 7.754], [10.26, 5.466, 10.15], [3.934, 6.487, 6.375], [2.895, 7.997, 9.815], [9.583, 1.3, 7.702], [5.411, 6.386, 5.681], [4.66, 1.943, 6.655], [0.157, 7.94, 5.433], [6.974, 6.236, 6.152], [0.921, 10.232, 12.178], [3.207, 1.967, 9.911], [8.971, 2.892, 11.204], [1.915, 0.639, 7.891], [9.534, 1.0, 6.099], [1.792, 3.168, 8.02], [2.84, 7.321, 5.516], [8.152, 7.243, 8.714], [7.395, 0.229, 8.317], [2.162, 9.77, 5.63], [4.149, 7.168, 7.817], [7.429, 4.682, 5.834], [3.195, 5.057, 6.6], [1.643, 8.293, 6.013], [4.766, 3.776, 10.984], [4.997, 6.524, 10.262], [9.048, 9.944, 5.831], [7.467, 2.858, 7.747], [7.886, 6.361, 12.196], [6.138, 7.15, 14.685], [4.563, 2.078, 10.802], [4.41, 3.12, 7.744], [1.981, 0.748, 6.245], [4.074, 5.204, 10.57], [0.805, 1.479, 10.141], [5.317, 9.055, 9.175], [2.006, 1.992, 12.643], [7.337, 3.072, 6.139], [9.196, 7.953, 7.685], [1.437, 8.235, 7.61], [0.386, 8.755, 11.757], [5.912, 8.924, 19.855], [0.494, 8.662, 21.897], [2.225, 0.623, 25.139], [0.473, 7.022, 25.563], [2.158, 3.759, 19.72], [2.229, 9.87, 23.555], [7.72, 0.597, 21.182], [5.726, 9.877, 23.551], [9.224, 0.625, 25.137], [5.726, 7.35, 23.752], [9.216, 9.859, 21.493], [5.725, 0.627, 25.135], [7.498, 5.993, 21.448], [5.371, 3.975, 14.365], [5.725, 2.1, 23.745], [8.982, 5.966, 17.287], [7.477, 8.464, 24.035], [7.476, 4.582, 25.508], [5.725, 5.877, 25.14], [0.477, 3.21, 24.037], [3.977, 4.581, 25.511], [3.959, 6.159, 21.625], [7.459, 7.438, 19.954], [0.663, 2.288, 20.102], [7.519, 7.51, 17.916], [5.626, 6.401, 19.717], [3.946, 9.065, 21.688], [1.994, 8.953, 19.778], [0.476, 4.58, 25.508], [9.226, 7.345, 23.742], [0.217, 0.679, 21.271], [7.479, 7.024, 25.562], [7.49, 8.64, 21.913], [7.476, 3.214, 24.034], [2.226, 7.343, 23.749], [9.237, 8.695, 19.876], [3.974, 8.462, 24.039], [9.206, 4.751, 21.345], [7.476, 9.832, 25.51], [0.474, 9.829, 25.505], [7.461, 3.533, 21.884], [2.226, 2.093, 23.747], [9.179, 6.085, 19.554], [7.522, 1.579, 17.912], [3.974, 7.023, 25.567], [5.684, 4.998, 21.402], [9.227, 2.096, 23.747], [3.979, 1.806, 18.098], [3.905, 3.568, 21.848], [2.251, 5.008, 21.44], [3.975, 3.213, 24.036], [4.016, 7.671, 19.934], [9.289, 10.199, 16.545], [2.038, 10.024, 21.464], [2.225, 5.873, 25.14], [5.725, 4.628, 23.553], [3.975, 1.773, 25.563], [3.977, 9.831, 25.512], [3.983, 2.547, 19.926], [7.475, 1.774, 25.56], [9.223, 9.873, 23.552], [5.298, 1.212, 20.613], [5.92, 10.064, 21.452], [9.227, 4.622, 23.551], [0.476, 1.771, 25.566], [3.126, 2.389, 15.178], [0.409, 7.434, 19.882], [0.747, 1.455, 18.327], [9.225, 5.876, 25.134], [2.545, 1.184, 20.498], [0.477, 8.459, 24.034], [2.228, 4.622, 23.556], [1.863, 5.209, 17.788], [6.889, 1.366, 13.591], [7.204, 9.595, 14.661], [9.436, 2.215, 16.73], [0.006, 8.62, 15.899], [5.615, 3.771, 19.787], [3.825, 4.871, 17.071], [7.521, 5.025, 14.009], [4.64, 9.256, 13.919], [4.027, 8.139, 18.021], [7.042, 10.024, 16.909], [2.574, 10.463, 17.791], [3.324, 3.698, 13.494], [4.913, 2.895, 16.295], [9.318, 6.832, 15.577], [0.563, 3.512, 21.9], [7.287, 2.315, 19.933], [10.377, 4.455, 17.267], [1.787, 5.34, 13.905], [6.663, 8.669, 12.351], [7.357, 4.967, 16.714], [0.459, 7.262, 17.819], [9.353, 3.248, 19.917], [8.136, 2.588, 14.939], [5.476, 6.467, 16.875], [1.903, 9.9, 15.719], [5.459, 0.962, 15.489], [3.312, 0.417, 14.162], [2.302, 6.364, 19.698], [0.425, 6.008, 21.407]]}, "structure_after_r2SCAN": {"cell_angstrom": [10.5, 10.5, 31.0], "elements": "O O O O Si O O Si O Si O Si O O O O O Si Si O O Si Si Si O Si O O O Si O O O Si Si O O O Si O Si O O Si O Si O O Si O O O O O Si O O O O O O Si O Si Si O O O Si O O Si O O Hf O O O O O Hf O Hf Hf O O O Hf Hf O Hf Hf O O Hf Hf O O O O O O O O O Hf O O Hf Hf O O O O O O O Hf O O O Hf Hf Hf O Hf Hf O O O Hf O O O Hf O O O Hf O Hf O Hf O Gd La O La Gd O O La O O La La Gd Gd O O Gd O O O O O O O La O O Gd O O", "tags": "111010101100111010101010011111110101000001110000000000011001110011110001112212122212112122222111111122121221212212112121112111222212211221112122111111111111111111111111111111", "positions_angstrom": [[2.915, 5.616, 11.771], [7.781, 8.255, 9.909], [9.812, 2.041, 12.17], [5.884, 2.443, 5.705], [0.79, 1.517, 11.732], [0.564, 1.267, 5.62], [7.721, 3.557, 11.94], [8.22, 1.629, 8.505], [8.901, 6.029, 9.469], [6.12, 8.75, 13.708], [4.979, 0.571, 7.471], [3.121, 4.092, 7.888], [4.59, 1.653, 12.264], [0.46, 8.734, 10.068], [1.415, 7.95, 12.483], [8.508, 2.124, 5.466], [9.344, 8.908, 12.078], [9.2, 8.319, 6.082], [1.421, 7.803, 9.145], [8.0, 7.351, 5.476], [5.622, 1.162, 9.934], [5.835, 0.018, 8.724], [7.948, 8.111, 11.544], [1.862, 1.843, 8.983], [3.276, 1.653, 5.836], [4.384, 7.741, 9.291], [8.392, 1.909, 10.05], [3.202, 4.964, 9.22], [0.225, 5.854, 11.737], [1.56, 6.313, 12.551], [9.993, 3.946, 10.299], [0.917, 6.257, 9.303], [7.012, 6.582, 7.754], [10.242, 5.543, 10.206], [3.934, 6.487, 6.375], [2.886, 8.076, 9.816], [9.583, 1.3, 7.702], [5.411, 6.386, 5.681], [4.66, 1.943, 6.655], [0.157, 7.94, 5.433], [6.974, 6.236, 6.152], [1.005, 10.422, 12.127], [3.194, 1.928, 9.895], [8.944, 2.993, 11.117], [1.915, 0.639, 7.891], [9.534, 1.0, 6.099], [1.792, 3.168, 8.02], [2.84, 7.321, 5.516], [8.152, 7.243, 8.714], [7.395, 0.229, 8.317], [2.162, 9.77, 5.63], [4.149, 7.168, 7.817], [7.429, 4.682, 5.834], [3.195, 5.057, 6.6], [1.643, 8.293, 6.013], [4.737, 3.811, 10.902], [4.937, 6.551, 10.287], [9.048, 9.944, 5.831], [7.467, 2.858, 7.747], [7.996, 6.616, 12.024], [6.044, 7.244, 14.304], [4.56, 2.14, 10.727], [4.41, 3.12, 7.744], [1.981, 0.748, 6.245], [4.0, 5.233, 10.578], [0.745, 1.572, 10.101], [5.308, 9.065, 9.178], [1.947, 2.265, 12.529], [7.337, 3.072, 6.139], [9.196, 7.953, 7.685], [1.437, 8.235, 7.61], [0.413, 8.967, 11.665], [5.699, 9.638, 19.141], [0.259, 9.386, 21.272], [1.989, 1.411, 24.499], [0.236, 7.81, 24.923], [1.961, 4.438, 19.135], [1.992, 10.658, 22.915], [7.468, 1.217, 20.493], [5.49, 10.665, 22.911], [8.988, 1.412, 24.497], [5.489, 8.138, 23.112], [8.979, 10.534, 20.851], [5.489, 1.415, 24.496], [7.266, 6.692, 20.868], [5.212, 4.209, 14.123], [5.489, 2.888, 23.106], [8.809, 6.447, 16.815], [7.24, 9.252, 23.395], [7.24, 5.369, 24.868], [5.489, 6.664, 24.5], [0.241, 3.997, 23.397], [3.74, 5.369, 24.872], [3.692, 6.893, 20.974], [7.246, 8.082, 19.382], [0.446, 3.013, 19.553], [7.316, 7.976, 17.356], [5.415, 7.093, 19.184], [3.719, 9.761, 21.068], [1.818, 9.619, 19.141], [0.239, 5.367, 24.868], [8.99, 8.133, 23.102], [-0.048, 1.341, 20.579], [7.242, 7.812, 24.922], [7.24, 9.333, 21.291], [7.24, 4.002, 23.394], [1.989, 8.13, 23.109], [8.99, 9.349, 19.255], [3.738, 9.25, 23.399], [8.981, 5.469, 20.734], [7.24, 10.62, 24.87], [0.238, 10.617, 24.866], [7.228, 4.285, 21.308], [1.989, 2.88, 23.108], [8.958, 6.738, 19.027], [7.038, 2.2, 17.424], [3.737, 7.81, 24.927], [5.423, 5.727, 20.796], [8.99, 2.883, 23.108], [3.935, 2.236, 17.747], [3.682, 4.337, 21.266], [2.006, 5.726, 20.801], [3.739, 4.001, 23.397], [3.74, 8.313, 19.293], [9.029, 10.865, 16.285], [1.805, 10.707, 20.811], [1.989, 6.661, 24.501], [5.489, 5.416, 22.913], [3.739, 2.56, 24.923], [3.741, 10.619, 24.872], [3.737, 3.219, 19.402], [7.238, 2.562, 24.921], [8.987, 10.661, 22.912], [5.032, 1.988, 20.306], [5.664, 10.727, 20.8], [8.99, 5.41, 22.911], [0.239, 2.559, 24.926], [3.048, 2.242, 15.125], [0.189, 8.114, 19.248], [0.511, 2.186, 17.78], [8.989, 6.663, 24.494], [2.272, 1.95, 20.042], [0.24, 9.247, 23.394], [1.992, 5.409, 22.916], [1.687, 5.914, 17.05], [6.826, 1.435, 13.308], [7.254, 9.654, 14.507], [9.086, 2.828, 16.435], [-0.545, 9.2, 15.251], [5.327, 4.492, 19.182], [3.618, 5.101, 16.475], [7.352, 5.24, 13.71], [4.654, 9.398, 13.747], [3.81, 8.365, 17.357], [6.791, 10.423, 16.708], [2.209, 11.322, 17.018], [3.132, 3.916, 13.701], [5.2, 3.124, 16.084], [9.078, 7.14, 15.05], [0.322, 4.246, 21.289], [7.013, 3.034, 19.437], [10.249, 5.007, 16.771], [1.747, 5.724, 14.03], [6.683, 8.927, 12.154], [7.274, 5.21, 16.428], [0.108, 7.879, 17.238], [9.116, 3.93, 19.334], [7.814, 2.922, 14.614], [5.279, 6.698, 16.474], [1.522, 10.18, 15.17], [5.504, 1.166, 15.158], [3.161, 0.462, 13.726], [2.037, 7.033, 19.078], [0.202, 6.726, 20.805]]}, "run_times": ["melt and quench of 2 cells with the learned potential PET-MAD, 64 runs (174 atoms): 2,532 to 4,941 s each on 4 vCPUs (AMD EPYC, Intel Xeon).", "r²SCAN relaxation in VASP, 127 runs (174 atoms): 2,236 to 8,205 s each on 16 vCPUs (AMD EPYC, Intel Xeon).", "HSE06 single point in VASP, 4 runs (174 atoms): 1,864 to 2,504 s each on 16 vCPUs (AMD EPYC, Intel Xeon)."]}